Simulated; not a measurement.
{"formula": "CuMnIO6", "space_group": "P4_2nm", "property": "electric field gradients and quadrupole couplings", "method": {"name": "r²SCAN", "program": "dft", "known_error": "In our tests on 74 crystals, none a known magnet or with a U, 83 quadrupole couplings lay typically 10% from the measured ones, but small ones can be far off, and in four salts with nearly degenerate d orbitals Fe's Mössbauer splittings were mostly 1.6 to 3 times too large."}, "notes": ["The gradients are for atoms at rest. Vzz is the tensor's principal value of largest size. A coupling is the size of eQVzz/h, for the isotope's tabulated quadrupole moment Q (Stone, IAEA, INDC(NDS)-0833, 2021). A site's number counts its element's sites in the structure's order.", "Spin–orbit coupling is left out, which can move the gradients at and beside I. In our tests it moved some heavy elements' by next to nothing, and Bi's in Bi₂Se₃ by over half.", "The gradients are those of the magnetic state, whose order, uneven filling of the orbitals or slight distortion can give a site a gradient or an asymmetry that the structure's symmetry forbids. Where it makes a site's atoms differ, the largest is given. An NQR line leaves out the hyperfine field of that order, which would split it.", "The remaining notes are on the crystal's structure and ground state.", "r²SCAN can choose the wrong magnetic order, or give one to a crystal that really has none."], "caution": "Some of these results are doubtful; see the notes after them.", "structure": {"cell": {"a": 4.663, "c": 8.899}, "sites": [["Cu", "2a", 0, 0, 0], ["Mn", "2a", 0, 0, 0.3308], ["I", "2a", 0, 0, 0.6669], ["O", "4c", 0.185, 0.185, 0.5004], ["O", "4c", 0.1925, 0.1925, 0.8256], ["O", "4c", 0.2058, 0.2058, 0.1693]], "relaxed_in": "r²SCAN", "starting_structure": "a calculated one from the Alexandria database"}, "values": {"sites": {"Cu": {"Vzz_1e21_V_per_m2": -13.0, "asymmetry": 0.11, "Vzz_axis": "at right angles to c (towards a neighbouring O)", "isotope": "63Cu", "quadrupole_coupling_size_MHz": 69.3, "highest_NQR_line_MHz": 34.7}, "Mn": {"Vzz_1e21_V_per_m2": -3.69, "asymmetry": 0.72, "isotope": "55Mn", "quadrupole_coupling_size_MHz": 29.5, "highest_NQR_line_MHz": 8.16}, "I": {"Vzz_1e21_V_per_m2": 6.96, "asymmetry": 0.15, "isotope": "127I", "quadrupole_coupling_size_MHz": 116, "highest_NQR_line_MHz": 34.6}, "O1": {"Vzz_1e21_V_per_m2": -13.0, "asymmetry": 0.94, "isotope": "17O", "quadrupole_coupling_size_MHz": 8.06, "highest_NQR_line_MHz": 2.15}, "O2": {"Vzz_1e21_V_per_m2": -13.9, "asymmetry": 0.97, "isotope": "17O", "quadrupole_coupling_size_MHz": 8.63, "highest_NQR_line_MHz": 2.29}, "O3": {"Vzz_1e21_V_per_m2": 15.0, "asymmetry": 0.66, "isotope": "17O", "quadrupole_coupling_size_MHz": 9.31, "highest_NQR_line_MHz": 2.6}}}, "ground_state": {"method": "r²SCAN", "program": "dft", "energy_above_hull_meV_per_atom": 95, "magnetic_order": "antiferromagnetic"}, "notes_on_the_results": {"notes": ["Among the atoms of Cu, Vzz lies along 2 different directions.", "By Löwdin's projections, Cu's d orbitals hold 9.27 electrons, and dxy + dx²−y² − (dxz + dyz)/2 − dz² is −0.32, with z along the axis of Vzz. These counts move charge from anions to cations, so they compare only between sites with like neighbours, and to about 0.03 electron. A positive imbalance makes Vzz more positive, but uneven p orbitals, which aren't counted, often outweigh it.", "Where the asymmetry is near 1, Vzz's sign and axis say little.", "The remaining notes are on the crystal's structure and ground state.", "Without a U, the gap in r²SCAN of a compound with moments on an open d shell can be several times too narrow."]}, "run_times": {"this_property": ["r²SCAN single point with electric field gradients (18 atoms, 192 k-points, spin-polarised): 25 s on 16 vCPUs (AMD EPYC).", "r²SCAN single point (18 atoms, 192 k-points, spin-polarised): 81 s on 16 vCPUs (Intel Xeon).", "Together these used 28 vCPU-minutes."]}}